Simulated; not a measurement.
{"formula": "CdPaPuO6", "space_group": "P4_2nm", "property": "electric field gradients and quadrupole couplings", "method": {"name": "r²SCAN+U (U = 1 eV on Pu)", "program": "dft", "known_error": "In our tests on 74 crystals, none a known magnet or with a U, 83 quadrupole couplings lay typically 10% from the measured ones, but small ones can be far off, and in four salts with nearly degenerate d orbitals Fe's Mössbauer splittings were mostly 1.6 to 3 times too large."}, "notes": ["The gradients are for atoms at rest. Vzz is the tensor's principal value of largest size. A coupling is the size of eQVzz/h, for the isotope's tabulated quadrupole moment Q (Stone, IAEA, INDC(NDS)-0833, 2021). A site's number counts its element's sites in the structure's order.", "Spin–orbit coupling is left out, which can move the gradients at and beside Pa and Pu. In our tests it moved some heavy elements' by next to nothing, and Bi's in Bi₂Se₃ by over half.", "The gradients are those of the magnetic state, whose order, uneven filling of the orbitals or slight distortion can give a site a gradient or an asymmetry that the structure's symmetry forbids. Where it makes a site's atoms differ, the largest is given. An NQR line leaves out the hyperfine field of that order, which would split it.", "The remaining notes are on the crystal's structure and ground state.", "Few compounds of Pa have been made, so a missing competing phase is likelier than usual.", "r²SCAN+U can choose the wrong magnetic order, or give one to a crystal that really has none."], "caution": "Some of these results are doubtful; see the notes after them.", "values": {"sites": {"Cd": {"Vzz_1e21_V_per_m2": 4.75, "asymmetry": 0.05}, "Pa": {"Vzz_1e21_V_per_m2": null}, "Pu": {"Vzz_1e21_V_per_m2": null}, "O1": {"Vzz_1e21_V_per_m2": -3.39, "asymmetry": 0.9, "Vzz_axis": "at right angles to c", "isotope": "17O", "quadrupole_coupling_size_MHz": 2.1, "highest_NQR_line_MHz": 0.564}, "O2": {"Vzz_1e21_V_per_m2": -2.82, "asymmetry": 0.57, "Vzz_axis": "at right angles to c", "isotope": "17O", "quadrupole_coupling_size_MHz": 1.74, "highest_NQR_line_MHz": 0.495}, "O3": {"Vzz_1e21_V_per_m2": 3.64, "asymmetry": 0.96, "Vzz_axis": "at 14° to its shortest bond (to Pu)", "isotope": "17O", "quadrupole_coupling_size_MHz": 2.25, "highest_NQR_line_MHz": 0.6}}}, "structure": {"cell": {"a": 5.069, "c": 10.418}, "sites": [["Cd", "2a", 0, 0, 0], ["Pa", "2a", 0, 0, 0.3323], ["Pu", "2a", 0, 0, 0.6677], ["O", "4c", 0.1804, 0.1804, 0.5023], ["O", "4c", 0.1988, 0.1988, 0.8232], ["O", "4c", 0.2032, 0.2032, 0.1752]], "relaxed_in": "r²SCAN+U (U = 1 eV on Pu)", "starting_structure": "a calculated one from the Alexandria database"}, "ground_state": {"method": "r²SCAN+U", "program": "dft", "energy_above_hull_meV_per_atom": 86, "magnetic_order": "ferromagnetic"}, "notes_on_the_results": {"notes": ["In 10²¹ V/m², Vzz comes out as +43.9 (asymmetry 0.51) at Pa and +41.3 (asymmetry 0.79) at Pu. That isn't given as a value, since the f shell may be partly filled, and this calculation can't be relied on for which of its orbitals are filled.", "By Löwdin's projections, O1's p orbital along the axis of Vzz holds 1.67 electrons, and the two across it 1.58 each on average; O2's p orbital along the axis of Vzz holds 1.67 electrons, and the two across it 1.59 each on average; O3's p orbital along the axis of Vzz holds 1.55 electrons, and the two across it 1.65 each on average. These counts move charge from anions to cations, so they compare only between sites with like neighbours, and to about 0.03 electron. In our tests an imbalance of under 0.2 electron followed the gradient poorly.", "Where the asymmetry is near 1, Vzz's sign and axis say little.", "The remaining notes are on the crystal's structure and ground state.", "The ground state's moments on plutonium are the spins alone, without the orbital moments that spin–orbit coupling brings. The real moments on plutonium, and their order, may be quite different, or they may vanish.", "The electrons with a U may settle in several states, and this is the lowest that a search found in this cell."]}, "run_times": {"this_property": ["r²SCAN+U single point with electric field gradients (18 atoms, 144 k-points, spin-polarised): 1.7 min on 4 vCPUs (AMD EPYC).", "r²SCAN+U single point (18 atoms, 144 k-points, spin-polarised): 82 s on 4 vCPUs (AMD EPYC).", "Together these used 12 vCPU-minutes."]}}